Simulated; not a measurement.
{"formula": "Cs2K2OBr2", "space_group": "I4/mmm", "property": "refractive index and optical absorption", "method": {"name": "r²SCAN+rVV10 by independent particles, moved to HSE06's gap, without excitons, local fields, phonons or spin–orbit coupling", "program": "dft", "known_error": "In our tests on 54 crystals with direct gaps over 1.2 eV, it missed the refractive index measured below the gap by 3% on average, while Abbe numbers were about a quarter too high, and absorption near the edge was often only half the measured."}, "notes": ["The onsets share the error of HSE06's gap. In our tests on 150 semiconductors to which it gave 1 to 4 eV, HSE06 missed the measured gap by 0.3 eV on average, and was up to about 1 eV too narrow in ionic ones.", "The remaining notes are on the crystal's structure and ground state.", "The gap in r²SCAN+rVV10 is typically 20 to 30% too narrow, by our tests."], "values": {"refractive_index_at_long_wavelengths": 1.67, "electronic_permittivity": 2.8, "refractive_index_at_589_nm": 1.72, "refractive_index_at_589_nm_by_polarisation": {"across c": 1.67, "along c": 1.81}, "birefringence_at_long_wavelengths": 0.104, "birefringence_at_589_nm": 0.141, "abbe_number": null, "onset_of_direct_absorption_at_1_per_μm_eV": 2.69, "onset_above_band_gap_eV": 0.18, "onset_of_direct_absorption_at_10_per_μm_eV": 4.58, "direct_absorption_at_589_nm_per_μm": 0, "efficiency_of_an_ideal_solar_cell_0.5_μm_thick_by_direct_absorption_percent": 7.7}, "structure": {"cell": {"a": 5.234, "c": 17.642}, "sites": [["Cs", "4e", 0, 0, 0.1557], ["K", "4c", 0, 0.5, 0], ["O", "2a", 0, 0, 0], ["Br", "4e", 0, 0, 0.3713]], "relaxed_in": "r²SCAN+rVV10", "starting_structure": "a calculated one, made by putting other elements into a structure from the Materials Project or the Crystallography Open Database and relaxing it with the learned potential PET-OMat"}, "ground_state": {"method": "r²SCAN+rVV10", "program": "dft", "energy_above_hull_meV_per_atom": 0, "magnetic_order": "none"}, "notes_on_the_results": {"notes": ["Every transition is moved up by 0.88 eV, which makes the least direct gap 2.51 eV, as in HSE06. That is also its band gap.", "The transition across r²SCAN+rVV10's least direct gap, at Γ, is weak: its Kane energy 2|p|²/m is 0.14 eV, as a mean over polarisations (0.20 across c and 0.00 along c). That is summed over the 2 transitions within about 0.03 eV of the lowest. No transition at that point up to 3.0 eV higher has a mean Kane energy of 1 eV.", "Some polarisation reaches 1 per μm at 2.64 eV, and at 3.90 eV all of them do, a spread of 1.26 eV. By axis, it is first reached at 3.90 eV across c and 2.64 eV along c.", "Up to 10 eV, the mean ε₂, smoothed by 0.1 eV, has peaks of 0.59 at 4.2 eV, 0.58 at 4.6 eV, 3.3 at 7.5 eV and 3.7 at 8.7 eV.", "The mean index rises by 0.0540 from 656 to 486 nm, for an Abbe number of 13.3, which doesn't count, since the crystal absorbs at or near those wavelengths.", "Sunlight (AM1.5G) offers 6.1 mA/cm² above the band gap of 2.51 eV, of which a film 500 nm thick on a mirror, with no reflection at its front, absorbs 3.8. With only the radiative loss of a perfect absorber with that gap, a film's efficiency would be 7.7%."]}, "run_times": {"this_property": ["HSE06 single point with band energies (7 atoms, 75 k-points, bands at 4 k-points): 11 s on 16 vCPUs (AMD EPYC).", "r²SCAN+rVV10 single point with independent-particle optics (7 atoms, 64 k-points, 70 bands, k·p interpolation between the k-points): 18 s on 4 vCPUs (AMD EPYC).", "r²SCAN+rVV10 single point with independent-particle optics (7 atoms, 64 k-points, 1 k-point for the optics, 15 empty bands): 13 s on 4 vCPUs (AMD EPYC).", "Together these used 5.0 vCPU-minutes."]}}